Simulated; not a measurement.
{"material": "amorphous SiO₂/largely crystalline HfO₂ with an oxide layer of 75% Li and 25% Sc", "family": "dipole layers between amorphous silica and largely crystalline hafnia", "design": {"dopant": "Li", "codopant": "Sc", "share": 25}, "added_cations_1e14_per_cm2": {"Li": 5.44, "Sc": 1.81}, "method": "Learned potentials made this structure. NEP89 quenched the two films, and PET-MAD relaxed them, and then, with every mass set to 25 u, melted the middle of the stack at 5000 K, held it at 3200 K for 4.5 ps, cooled it to 1400 K in 9 ps and then to 100 K, and relaxed it. r²SCAN at 500 eV (PAW, Γ point, dipole correction) then relaxed it for up to 12 steps, towards 0.12 eV/Å. Atoms tagged 0 stayed where the potentials put them, and those tagged 2 moved as one body. The undoped stacks' and crystalline oxides' values were calculated beforehand in the DFT code, with the same PAW files. A threshold shift is the vacuum step of a blank, which is the same stack with a layer of HfO₂, less this stack's.", "check_against_measurements": "This method missed its check: for six elements, differences between mean shifts were 0.32 V off, where 0.25 was allowed and predicting no change gives 0.44. That supports a large change's direction, and not its size. The other quantities are unchecked. No measured shift was compared for Li. Measured with Sc alone, in other stacks: −0.05 V for a whole film of its oxide, with fixed charge taken out (Adachi et al., ECS Transactions 11(4), 157, 2007).", "limits": "There is no silicon channel, gate metal or fixed charge, and the layer was put at the interface by hand. The potentials have no explicit long-range electrostatics. PET-MAD's energies favour large dipoles more than r²SCAN's do, so it probably exaggerates differences between layers. The slab's free faces can set its gap. The melt's height is fixed by an assumed volume for each oxide, which the added thickness mostly repeats.", "note": "This is one small glass. Its step scatters from glass to glass by 0.6 to 1.2 V, depending on the layer, so only the mean of many is a prediction. A state's shares are as the DFT code divides it among the atoms, and another division would give other shares.", "zero_of_the_shifts": "The blank only adds HfO₂ to HfO₂, which should shift nothing, yet its vacuum step lies 0.26 ± 0.05 V from that of the stack with no layer, for an unknown cause. So the zero of these shifts is unsure by about that much, and those from the blank were mostly more negative than the measured ones.", "threshold_shift_of_all_cells_V": {"mean": -0.676, "standard_error": 0.066, "cells": 127, "mean_from_the_stack_with_no_layer": -0.414}, "r2SCAN": {"vacuum_step_hafnia_less_silica_eV": -0.15, "slab_gap_eV": 4.285, "highest_filled_state_shares": {"O": 0.95, "Si": 0.0, "Hf": 0.04, "Li": 0.0, "Sc": 0.0}, "lowest_empty_state_shares": {"O": 0.66, "Si": 0.19, "Hf": 0.11, "Li": 0.03, "Sc": 0.01}, "threshold_shift_V": -1.468, "largest_force_left_eV_per_angstrom": 0.108, "dopants": {"Li": {"effective_coordination_number": 2.86, "oxygen_bond_angstrom": 1.953, "share_of_its_oxygens_on_Si": 0.44, "share_of_its_oxygens_on_Hf": 0.62}, "Sc": {"effective_coordination_number": 4.8, "oxygen_bond_angstrom": 2.067, "share_of_its_oxygens_on_Si": 0.2, "share_of_its_oxygens_on_Hf": 0.9}}, "Si_O_Si_bridges": 42, "oxygens_on_one_Si": 13, "O_O_bonds": 0}, "structure_from_the_learned_potentials": {"cell_angstrom": [10.5, 10.5, 28.0], "elements": "O O O O Si O Si O O O O O Si O O Si Si Si O Si Si O O O Si O Si O O Si O O O Si O O O O O Si Si O O Si O O O O O Si Si O O O O O O Si Si O Si O O O Si Si O O Si O O Si O O Hf Hf O O O O O O O O O Hf Hf O Hf O Hf Hf Hf Hf O O Hf O Hf O O O O O O O O Hf Hf O Hf Hf Hf O O O Hf O O O O O O Hf O Hf O O O O O O Hf Hf O O O Hf O O O O Hf Hf Li Li O O Li Sc O Li O Li O O Sc Li", "tags": "10110000110111101011100100001110110111110001000101110100000011100101001011211212112221121211122221221211121222221122222121121111121221211112221211111111111111", "positions_angstrom": [[3.008, 7.895, 10.363], [8.443, 6.073, 7.918], [6.164, 3.079, 13.874], [5.263, 10.271, 12.05], [9.724, 2.888, 8.399], [2.887, 0.908, 8.104], [4.263, 3.494, 7.071], [10.034, 6.24, 5.908], [0.812, 9.268, 10.192], [3.16, 1.286, 12.523], [4.219, 4.968, 6.404], [9.351, 6.29, 10.566], [3.427, 1.82, 9.316], [4.61, 5.956, 10.941], [0.29, 2.58, 14.461], [7.697, 0.242, 5.929], [1.846, 1.969, 11.856], [8.454, 5.959, 6.284], [7.79, 0.311, 12.32], [1.655, 3.43, 14.183], [5.139, 6.092, 12.509], [3.634, 6.554, 8.266], [2.22, 6.694, 6.102], [0.47, 1.211, 12.083], [1.938, 1.7, 7.017], [7.77, 4.581, 5.694], [6.352, 8.117, 6.188], [4.83, 7.526, 6.044], [7.628, 4.364, 9.86], [5.892, 0.554, 10.714], [8.28, 3.222, 12.186], [3.028, 2.708, 6.315], [8.909, 8.817, 9.102], [8.8, 5.4, 9.361], [8.655, 2.882, 7.212], [9.065, 2.157, 9.727], [5.483, 7.654, 12.787], [4.167, 5.536, 13.705], [2.191, 2.259, 10.287], [7.887, 2.924, 10.599], [7.491, 9.409, 8.572], [9.236, 10.458, 5.485], [0.541, 7.594, 8.003], [1.788, 8.463, 11.216], [6.641, 9.567, 5.456], [3.904, 3.24, 8.664], [10.012, 4.357, 9.034], [6.682, 9.887, 9.908], [6.643, 8.289, 7.771], [3.387, 6.368, 9.901], [7.278, 4.072, 13.28], [2.491, 9.359, 12.38], [7.672, 0.173, 7.563], [0.831, 7.379, 11.967], [0.144, 10.117, 7.77], [0.609, 8.67, 5.601], [5.844, 3.1, 6.9], [0.024, 8.908, 8.851], [0.727, 7.261, 6.402], [7.322, 1.73, 5.377], [9.758, 6.822, 12.083], [1.81, 3.464, 12.552], [2.18, 5.406, 10.234], [1.306, 0.767, 5.845], [0.179, 10.134, 6.14], [3.768, 10.307, 12.829], [0.671, 2.4, 7.818], [9.891, 5.736, 13.25], [3.73, 6.478, 6.669], [7.495, 7.1, 5.642], [4.481, 0.868, 9.992], [7.357, 3.101, 6.283], [10.058, 6.754, 16.427], [8.128, 4.402, 14.65], [7.444, 7.16, 22.195], [0.386, 1.656, 16.423], [9.683, 10.057, 14.24], [8.592, 1.91, 22.623], [4.711, 1.971, 18.98], [8.918, 3.662, 20.81], [5.795, 1.117, 16.242], [9.825, 8.918, 18.989], [3.342, 5.406, 22.621], [0.944, 3.657, 20.617], [0.905, 8.91, 22.576], [9.297, 1.164, 13.282], [7.063, 8.96, 12.805], [8.593, 8.908, 22.623], [5.89, 3.622, 18.514], [6.193, 3.662, 20.611], [3.62, 4.983, 15.732], [3.922, 7.107, 18.266], [0.215, 7.292, 18.276], [7.444, 3.66, 22.197], [3.348, 8.914, 22.62], [6.152, 8.912, 22.564], [4.784, 8.912, 21.09], [1.506, 4.964, 14.732], [10.036, 8.911, 21.101], [3.347, 1.911, 22.619], [8.668, 7.942, 12.383], [3.663, 3.66, 20.802], [6.56, 2.024, 10.62], [1.835, 2.162, 17.706], [2.46, 5.068, 17.522], [3.668, 7.161, 20.81], [3.73, 0.05, 17.403], [4.783, 1.912, 21.09], [7.447, 0.159, 22.196], [0.903, 1.912, 22.578], [10.035, 1.911, 21.102], [2.197, 3.659, 22.2], [5.627, 0.188, 18.178], [8.346, 1.609, 15.108], [8.916, 7.163, 20.805], [6.147, 5.411, 22.567], [2.197, 7.16, 22.201], [6.194, 7.159, 20.609], [0.946, 7.163, 20.616], [4.881, 5.391, 18.954], [3.667, 0.163, 20.803], [10.342, 5.457, 18.982], [10.419, 3.768, 16.728], [2.202, 0.16, 22.202], [9.734, 0.142, 16.93], [6.823, 2.805, 15.766], [7.34, 9.725, 17.59], [10.004, 1.92, 18.958], [4.844, 8.767, 18.911], [0.899, 5.415, 22.568], [7.183, 1.603, 18.556], [8.59, 5.413, 22.62], [4.781, 5.41, 21.092], [1.076, 3.894, 18.403], [6.151, 1.913, 22.564], [4.966, 3.781, 16.55], [7.388, 3.906, 17.325], [9.965, 5.186, 15.279], [2.069, 7.891, 17.973], [8.92, 0.16, 20.811], [0.946, 0.159, 20.621], [6.195, 0.16, 20.61], [8.755, 0.35, 18.669], [10.031, 5.414, 21.096], [2.904, 1.077, 18.824], [1.462, 4.051, 9.439], [1.699, 0.388, 15.635], [6.604, 5.308, 12.509], [5.058, 8.208, 14.918], [8.112, 10.131, 15.732], [6.904, 8.97, 14.699], [2.183, 9.608, 17.111], [4.316, 6.812, 16.353], [1.831, 5.375, 12.08], [2.953, 2.946, 14.995], [4.068, 10.042, 14.362], [3.684, 1.038, 15.734], [1.032, 9.787, 14.277]]}, "structure_after_r2SCAN": {"cell_angstrom": [10.5, 10.5, 28.0], "elements": "O O O O Si O Si O O O O O Si O O Si Si Si O Si Si O O O Si O Si O O Si O O O Si O O O O O Si Si O O Si O O O O O Si Si O O O O O O Si Si O Si O O O Si Si O O Si O O Si O O Hf Hf O O O O O O O O O Hf Hf O Hf O Hf Hf Hf Hf O O Hf O Hf O O O O O O O O Hf Hf O Hf Hf Hf O O O Hf O O O O O O Hf O Hf O O O O O O Hf Hf O O O Hf O O O O Hf Hf Li Li O O Li Sc O Li O Li O O Sc Li", "tags": "10110000110111101011100100001110110111110001000101110100000011100101001011211212112221121211122221221211121222221122222121121111121221211112221211111111111111", "positions_angstrom": [[2.992, 7.903, 10.358], [8.443, 6.073, 7.918], [6.043, 3.243, 13.7], [5.201, 10.283, 12.058], [9.724, 2.888, 8.399], [2.887, 0.908, 8.104], [4.263, 3.494, 7.071], [10.034, 6.24, 5.908], [0.803, 9.284, 10.183], [3.102, 1.318, 12.579], [4.219, 4.968, 6.404], [9.41, 6.356, 10.482], [3.496, 1.784, 9.326], [4.661, 5.981, 10.79], [0.155, 2.653, 14.326], [7.697, 0.242, 5.929], [1.818, 1.971, 11.822], [8.454, 5.959, 6.284], [7.502, 0.459, 11.995], [1.505, 3.524, 14.058], [5.119, 6.154, 12.355], [3.634, 6.554, 8.266], [2.22, 6.694, 6.102], [0.422, 1.226, 12.023], [1.938, 1.7, 7.017], [7.77, 4.581, 5.694], [6.352, 8.117, 6.188], [4.83, 7.526, 6.044], [7.612, 4.45, 9.806], [6.053, 0.614, 10.819], [8.223, 3.282, 12.096], [3.028, 2.708, 6.315], [8.911, 8.813, 9.082], [8.827, 5.429, 9.339], [8.655, 2.882, 7.212], [9.043, 2.185, 9.722], [5.448, 7.715, 12.634], [4.064, 5.609, 13.479], [2.219, 2.212, 10.267], [7.834, 3.003, 10.502], [7.491, 9.409, 8.572], [9.236, 10.458, 5.485], [0.541, 7.594, 8.003], [1.776, 8.479, 11.203], [6.641, 9.567, 5.456], [3.904, 3.24, 8.664], [10.012, 4.357, 9.034], [6.66, 9.887, 9.879], [6.643, 8.289, 7.771], [3.366, 6.384, 9.872], [7.222, 4.182, 13.15], [2.451, 9.404, 12.339], [7.672, 0.173, 7.563], [0.812, 7.426, 11.978], [0.144, 10.117, 7.77], [0.609, 8.67, 5.601], [5.844, 3.1, 6.9], [0.024, 8.908, 8.851], [0.727, 7.261, 6.402], [7.322, 1.73, 5.377], [9.728, 6.904, 11.999], [1.724, 3.495, 12.438], [2.17, 5.434, 10.262], [1.306, 0.767, 5.845], [0.179, 10.134, 6.14], [3.726, 10.326, 12.808], [0.671, 2.4, 7.818], [9.745, 5.81, 13.151], [3.73, 6.478, 6.669], [7.495, 7.1, 5.642], [4.564, 0.888, 10.04], [7.357, 3.101, 6.283], [10.027, 6.932, 16.241], [8.04, 4.497, 14.528], [7.431, 7.36, 21.954], [0.339, 1.805, 16.329], [9.363, 10.124, 13.948], [8.579, 2.11, 22.382], [4.68, 2.161, 18.753], [8.905, 3.862, 20.569], [5.75, 1.186, 15.997], [9.822, 9.133, 18.74], [3.328, 5.606, 22.379], [0.931, 3.857, 20.376], [0.892, 9.11, 22.334], [9.139, 1.276, 13.057], [7.0, 8.999, 12.677], [8.58, 9.108, 22.382], [5.857, 3.818, 18.299], [6.179, 3.862, 20.369], [3.541, 5.096, 15.546], [3.91, 7.285, 18.043], [0.193, 7.482, 18.077], [7.431, 3.86, 21.955], [3.334, 9.114, 22.378], [6.138, 9.112, 22.323], [4.77, 9.112, 20.849], [1.398, 5.09, 14.522], [10.022, 9.111, 20.86], [3.333, 2.111, 22.378], [8.629, 8.037, 12.203], [3.65, 3.86, 20.561], [6.499, 2.157, 10.439], [1.836, 2.33, 17.542], [2.425, 5.218, 17.297], [3.655, 7.361, 20.569], [3.644, 0.209, 17.228], [4.77, 2.112, 20.848], [7.434, 0.359, 21.955], [0.889, 2.112, 22.337], [10.022, 2.111, 20.861], [2.184, 3.859, 21.959], [5.543, 0.37, 17.974], [8.151, 1.753, 14.772], [8.903, 7.363, 20.564], [6.134, 5.611, 22.326], [2.184, 7.36, 21.96], [6.181, 7.359, 20.367], [0.933, 7.363, 20.375], [4.847, 5.582, 18.721], [3.654, 0.363, 20.562], [10.33, 5.639, 18.755], [10.397, 3.917, 16.548], [2.188, 0.36, 21.96], [9.535, 0.363, 16.639], [6.726, 2.965, 15.588], [7.248, 9.869, 17.447], [9.99, 2.073, 18.671], [4.809, 8.947, 18.676], [0.886, 5.615, 22.327], [7.136, 1.822, 18.224], [8.576, 5.613, 22.378], [4.767, 5.61, 20.851], [1.058, 4.06, 18.213], [6.138, 2.113, 22.322], [4.884, 3.871, 16.338], [7.318, 4.151, 17.082], [9.865, 5.335, 15.158], [2.051, 8.033, 17.74], [8.906, 0.36, 20.569], [0.932, 0.359, 20.38], [6.181, 0.36, 20.369], [8.68, 0.521, 18.435], [10.018, 5.614, 20.854], [2.78, 1.143, 18.677], [1.491, 4.014, 9.532], [1.575, 0.488, 15.478], [6.609, 5.435, 12.376], [4.985, 8.3, 14.79], [7.838, 10.356, 15.56], [6.798, 9.028, 14.555], [2.199, 9.667, 16.783], [4.274, 6.927, 16.13], [2.002, 5.455, 12.163], [2.801, 3.068, 14.89], [3.987, 10.044, 14.347], [3.585, 1.173, 15.562], [0.758, 9.933, 14.13]]}, "run_times": ["melt and quench of 2 cells with the learned potential PET-MAD, 64 runs (158 atoms): 2,094 to 6,253 s each on 4 vCPUs (AMD EPYC, Intel Xeon).", "r²SCAN relaxation, 127 runs (158 atoms): 86 to 1,004 s each on 16 vCPUs (AMD EPYC, Intel Xeon).", "HSE06 single point, 4 runs (158 atoms): 359 to 595 s each on 16 vCPUs (AMD EPYC, Intel Xeon)."]}